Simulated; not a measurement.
{"formula": "Rb2SiTe3", "space_group": "C2/m", "property": "spin–orbit splittings at the band edges", "method": {"name": "r²SCAN with spin–orbit coupling", "program": "dft", "known_error": "In our tests on 11 semiconductors with no atom heavier than tellurium, r²SCAN's split-off energies were typically 5% under the measured ones (in Carrier and Wei, arXiv:cond-mat/0403409), while its gaps are usually too narrow, and its spin splittings have had only one test against measurement (Sakano et al., arXiv:1205.3005)."}, "notes": ["The bands, and so the gap, were made self-consistent with spin–orbit coupling, with no atom moved.", "The crystal has an inversion, which with time reversal keeps every level twofold, so no band's spins are split.", "Coordinates of k are in the reciprocal axes of the conventional cell.", "The remaining notes are on the crystal's structure and ground state.", "Without spin–orbit coupling, a narrow gap in r²SCAN+rVV10 of a compound of Sb, Te, Hg or Tl can be too wide as well as too narrow."], "structure": {"cell": {"a": 14.522, "b": 7.557, "c": 10.514, "beta": 123.28}, "sites": [["Rb", "4i", 0.0907, 0, 0.3724], ["Rb", "4i", 0.3074, 0, 0.1767], ["Si", "4i", 0.3812, 0, 0.8141], ["Te", "4g", 0, 0.2498, 0], ["Te", "4i", 0.1972, 0, 0.7729], ["Te", "4i", 0.3917, 0, 0.5883]], "relaxed_in": "r²SCAN+rVV10", "starting_structure": "a calculated one from the Open Quantum Materials Database"}, "values": {"r²SCAN_gap_without_the_coupling_eV": 1.09, "r²SCAN_gap_with_the_coupling_eV": 1.09, "valence_top_at": "Γ", "conduction_bottom_at": "zone-boundary point k = (1, 0, −0.5)", "valence_spin_splitting_meV": 0, "valence_spin_splitting_coefficient_α_eV_Å": 0, "conduction_spin_splitting_meV": 0, "conduction_spin_splitting_coefficient_α_eV_Å": 0}, "ground_state": {"method": "r²SCAN+rVV10", "program": "dft", "energy_above_hull_meV_per_atom": 10, "magnetic_order": "none"}, "notes_on_the_results": {"notes": ["Without the coupling, neither edge is a threefold level that lies clear of the other bands, so no split-off energy is given."]}, "run_times": {"this_property": ["r²SCAN single point, 2 runs (12 atoms): 17 s (24 k-points) and 45 s (96 k-points) on 4 vCPUs (Intel Xeon).", "r²SCAN single point with band energies (12 atoms, 24 k-points, bands at 60 k-points): 11 s on 16 vCPUs (Intel Xeon).", "r²SCAN single point with band energies (12 atoms, 24 k-points, bands at 24 k-points): 32 s on 4 vCPUs (Intel Xeon).", "r²SCAN+SOC single point with band energies (12 atoms, 24 k-points, with a search for the band edges over many further k-points): 28 s on 16 vCPUs (Intel Xeon).", "Together these used 17 vCPU-minutes."]}}